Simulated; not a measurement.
{"formula": "RbOsBr6", "space_group": "R-3m", "property": "magnetic ground state among collinear orders", "method": {"name": "r²SCAN+rVV10", "program": "dft", "known_error": "On insulators without a U in our tests, it told rightly whether a magnet has a net moment or is an antiferromagnet in 124 of 135, missed measured ordered moments by 0.4 μB on average, and gave an order to 9 of 22 that really have none. Its competing phases and elements may have used any of our builds. Put on one zero, their energies agreed within 0.13 meV per atom in nine of ten, but about one magnetic run in fifty ended in another state."}, "notes": ["The moments are spins alone, and a site's is that within a sphere whose radius is about 0.4 of its atom's shortest bond. That holds only a third to three quarters of a 4d or 5d ion's spin.", "The values with spin–orbit coupling rest on a further run, with no atom moved and the spins started along c. All the others leave it out.", "Without a U, the gap in r²SCAN+rVV10 of a compound with moments on an open d shell can be several times too narrow.", "The magnetic orders were compared without spin–orbit coupling, which is strong on Os, and can change which is lowest."], "caution": "Some of these results are doubtful; see the notes after them.", "values": {"magnetic_order": "antiferromagnetic", "kind_of_order_is_decided_in_this_method": true, "net_moment_μB_per_formula_unit": 0.0, "site_moments_μB": {"Os": [1.66, -1.66], "Br": [0.07, -0.07]}, "with_spin_orbit": {"sizes_of_spin_moments_μB": {"Os": 1.57}}, "without_it_on_the_same_k_points": {"sizes_of_spin_moments_μB": {"Os": 1.66}}, "list_of_orders": [{"order": "the ground state's order (spins opposed in all of the Os–Os pairs at 6.46 Å)", "energy_meV_per_magnetic_atom": -39}, {"order": "spins opposed in 2/3 of the Os–Os pairs at 6.46 Å", "energy_meV_per_magnetic_atom": -27}, {"order": "spins opposed in 1/3 of the Os–Os pairs at 6.46 Å", "energy_meV_per_magnetic_atom": -14.6}, {"order": "parallel spins", "energy_meV_per_magnetic_atom": 0}]}, "structure": {"cell": {"a": 9.986, "c": 8.742}, "sites": [["Rb", "3a", 0, 0, 0], ["Os", "3b", 0, 0, 0.5], ["Br", "18h", 0.1162, 0.8838, 0.6632]], "relaxed_in": "r²SCAN+rVV10", "starting_structure": "a calculated one, made by putting other elements into a structure from the Materials Project or the Crystallography Open Database and relaxing it with the learned potential PET-OMat"}, "ground_state": {"method": "r²SCAN+rVV10", "program": "dft", "energy_above_hull_meV_per_atom": 10}, "notes_on_the_results": {"notes": ["By their coarse meshes of k-points, the list's energies can be several meV off.", "Spins are opposed in all of the Os–Os pairs at 6.46 Å and in none at 8.20 Å. The spins form alternating (001) layers, 2.9 Å apart. With its spins parallel, the net moment is 3.00 μB per formula unit, which counts the spin outside the spheres too.", "This is the lowest state found from eight collinear starts. The list's distances and energies, per Os, are from rougher runs with fewer k-points, on the structure relaxed from parallel spins. With the full k-points, and relaxed only where that promised a gain, this state lies 39 meV per Os below parallel spins. Relaxing this order promised next to no gain, so its structure is the one to which the parallel start relaxed. The list leaves out the state without moments, which lies at +694."]}}